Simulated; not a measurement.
{"series": "decomposition of an adsorbed fragment, as the site changes (reaction: SiH₂Cl* → SiH₂* + Cl*; crystal: Si; face: (001)-2×1; cover of the other sites: none; other atom's group: Cl)", "what_changes": "the site", "about": "These values are gathered from the members' own records, and the series may have further members that aren't given here. A pair of members is compared in the methods that have both. The methods disagree on it if two put it in opposite orders, each by more than any stated margin, and it's otherwise too close to tell if one is within that margin. Signs are counted likewise. A percentage is null where the mean size is within the margin. Agreement between methods doesn't show that they're right.", "quantities": [{"quantity": "the barrier from the lowest earlier minimum on the surface to the saddle, in eV", "methods_and_checks": ["Plane-wave PAW DFT on slabs in the DFT code, with no zero-point terms. A learned potential proposed the structures, r²SCAN+rVV10 converged them, and any other method is a single point on those. This sort of step missed our check against measurements. Against a barrier that we estimated from the measured lifetime of SiH₃ on Si(001) and an assumed prefactor, with zero-point terms added and the lowest of our mechanisms, r²SCAN+rVV10 was 0.34 eV too low (36% of its size). On the same structures the error was 0.34 eV (37%) in HSE06-D3(BJ), 0.53 eV (56%) in rev-vdW-DF2, 0.40 eV (43%) in RPBE. RPBE has no dispersion term, so can put a state that dispersion binds, as it does a large adsorbed molecule, far too high. The methods' agreement is therefore also counted without it."], "members": [{"member": "at neighbouring atoms of two dimers in one row (Si–SiH₂Cl and Si–Cl)", "note": "Its own record lists a doubt.", "r²SCAN+rVV10": 0.56, "HSE06-D3(BJ)": 0.57, "rev-vdW-DF2": 0.53, "RPBE": 0.7}, {"member": "at the two atoms of one dimer (Si–SiH₂Cl and Si–Cl)", "note": "Its own record lists a doubt.", "r²SCAN+rVV10": 0.56, "HSE06-D3(BJ)": 0.55, "rev-vdW-DF2": 0.49, "RPBE": 0.72}], "agreement": {"margin": 0.03, "all methods but RPBE": {"on_each_member's_sign": {"agree": 2, "disagree": 0}, "on_each_pair's_order": {"agree": 0, "disagree": 0, "too_close_to_tell": 1}}, "all methods": {"on_each_member's_sign": {"agree": 2, "disagree": 0}, "on_each_pair's_order": {"agree": 0, "disagree": 0, "too_close_to_tell": 1}}, "HSE06-D3(BJ) against r²SCAN+rVV10": {"on_each_member's_sign": {"agree": 2, "disagree": 0}, "on_each_pair's_order": {"agree": 0, "disagree": 0, "too_close_to_tell": 1}, "mean_difference": 0.0, "mean_absolute_difference_as_percent_of_the_mean_size": 1.8, "mean_absolute_difference_in_changes_between_members_as_percent_of_their_mean_size": null}, "rev-vdW-DF2 against r²SCAN+rVV10": {"on_each_member's_sign": {"agree": 2, "disagree": 0}, "on_each_pair's_order": {"agree": 0, "disagree": 0, "too_close_to_tell": 1}, "mean_difference": -0.05, "mean_absolute_difference_as_percent_of_the_mean_size": 8.9, "mean_absolute_difference_in_changes_between_members_as_percent_of_their_mean_size": null}, "RPBE against r²SCAN+rVV10": {"on_each_member's_sign": {"agree": 2, "disagree": 0}, "on_each_pair's_order": {"agree": 0, "disagree": 0, "too_close_to_tell": 1}, "mean_difference": 0.15, "mean_absolute_difference_as_percent_of_the_mean_size": 26.8, "mean_absolute_difference_in_changes_between_members_as_percent_of_their_mean_size": null}}}, {"quantity": "the largest rise on the whole way from the reactants to the products, any desorption included, in eV", "methods_and_checks": ["Plane-wave PAW DFT on slabs in the DFT code, with no zero-point terms. A learned potential proposed the structures, r²SCAN+rVV10 converged them, and any other method is a single point on those. This sort of step missed our check against measurements. Against a barrier that we estimated from the measured lifetime of SiH₃ on Si(001) and an assumed prefactor, with zero-point terms added and the lowest of our mechanisms, r²SCAN+rVV10 was 0.34 eV too low (36% of its size). On the same structures the error was 0.34 eV (37%) in HSE06-D3(BJ), 0.53 eV (56%) in rev-vdW-DF2, 0.40 eV (43%) in RPBE. RPBE has no dispersion term, so can put a state that dispersion binds, as it does a large adsorbed molecule, far too high. The methods' agreement is therefore also counted without it."], "members": [{"member": "at neighbouring atoms of two dimers in one row (Si–SiH₂Cl and Si–Cl)", "note": "Its own record lists a doubt.", "r²SCAN+rVV10": 0.56, "HSE06-D3(BJ)": 0.57, "rev-vdW-DF2": 0.53, "RPBE": 0.7}, {"member": "at the two atoms of one dimer (Si–SiH₂Cl and Si–Cl)", "note": "Its own record lists a doubt.", "r²SCAN+rVV10": 0.56, "HSE06-D3(BJ)": 0.55, "rev-vdW-DF2": 0.49, "RPBE": 0.72}], "agreement": {"margin": 0.03, "all methods but RPBE": {"on_each_member's_sign": {"agree": 2, "disagree": 0}, "on_each_pair's_order": {"agree": 0, "disagree": 0, "too_close_to_tell": 1}}, "all methods": {"on_each_member's_sign": {"agree": 2, "disagree": 0}, "on_each_pair's_order": {"agree": 0, "disagree": 0, "too_close_to_tell": 1}}, "HSE06-D3(BJ) against r²SCAN+rVV10": {"on_each_member's_sign": {"agree": 2, "disagree": 0}, "on_each_pair's_order": {"agree": 0, "disagree": 0, "too_close_to_tell": 1}, "mean_difference": 0.0, "mean_absolute_difference_as_percent_of_the_mean_size": 1.8, "mean_absolute_difference_in_changes_between_members_as_percent_of_their_mean_size": null}, "rev-vdW-DF2 against r²SCAN+rVV10": {"on_each_member's_sign": {"agree": 2, "disagree": 0}, "on_each_pair's_order": {"agree": 0, "disagree": 0, "too_close_to_tell": 1}, "mean_difference": -0.05, "mean_absolute_difference_as_percent_of_the_mean_size": 8.9, "mean_absolute_difference_in_changes_between_members_as_percent_of_their_mean_size": null}, "RPBE against r²SCAN+rVV10": {"on_each_member's_sign": {"agree": 2, "disagree": 0}, "on_each_pair's_order": {"agree": 0, "disagree": 0, "too_close_to_tell": 1}, "mean_difference": 0.15, "mean_absolute_difference_as_percent_of_the_mean_size": 26.8, "mean_absolute_difference_in_changes_between_members_as_percent_of_their_mean_size": null}}}, {"quantity": "the reaction energy, in eV", "methods_and_checks": ["Plane-wave PAW DFT on slabs in the DFT code, with no zero-point terms. A learned potential proposed the structures, r²SCAN+rVV10 converged them, and any other method is a single point on those. This sort of step missed our check against measurements. Against a barrier that we estimated from the measured lifetime of SiH₃ on Si(001) and an assumed prefactor, with zero-point terms added and the lowest of our mechanisms, r²SCAN+rVV10 was 0.34 eV too low (36% of its size). On the same structures the error was 0.34 eV (37%) in HSE06-D3(BJ), 0.53 eV (56%) in rev-vdW-DF2, 0.40 eV (43%) in RPBE. RPBE has no dispersion term, so can put a state that dispersion binds, as it does a large adsorbed molecule, far too high. The methods' agreement is therefore also counted without it."], "members": [{"member": "at neighbouring atoms of two dimers in one row (Si–SiH₂Cl and Si–Cl)", "note": "Its own record lists a doubt.", "r²SCAN+rVV10": -0.98, "HSE06-D3(BJ)": -0.93, "rev-vdW-DF2": -0.99, "RPBE": -0.89}, {"member": "at the two atoms of one dimer (Si–SiH₂Cl and Si–Cl)", "note": "Its own record lists a doubt.", "r²SCAN+rVV10": -0.8, "HSE06-D3(BJ)": -0.75, "rev-vdW-DF2": -0.69, "RPBE": -0.65}], "agreement": {"margin": 0.03, "all methods but RPBE": {"on_each_member's_sign": {"agree": 2, "disagree": 0}, "on_each_pair's_order": {"agree": 1, "disagree": 0}}, "all methods": {"on_each_member's_sign": {"agree": 2, "disagree": 0}, "on_each_pair's_order": {"agree": 1, "disagree": 0}}, "HSE06-D3(BJ) against r²SCAN+rVV10": {"on_each_member's_sign": {"agree": 2, "disagree": 0}, "on_each_pair's_order": {"agree": 1, "disagree": 0}, "mean_difference": 0.05, "mean_absolute_difference_as_percent_of_the_mean_size": 5.6, "mean_absolute_difference_in_changes_between_members_as_percent_of_their_mean_size": 0.0}, "rev-vdW-DF2 against r²SCAN+rVV10": {"on_each_member's_sign": {"agree": 2, "disagree": 0}, "on_each_pair's_order": {"agree": 1, "disagree": 0}, "mean_difference": 0.05, "mean_absolute_difference_as_percent_of_the_mean_size": 6.7, "mean_absolute_difference_in_changes_between_members_as_percent_of_their_mean_size": 66.7}, "RPBE against r²SCAN+rVV10": {"on_each_member's_sign": {"agree": 2, "disagree": 0}, "on_each_pair's_order": {"agree": 1, "disagree": 0}, "mean_difference": 0.12, "mean_absolute_difference_as_percent_of_the_mean_size": 13.5, "mean_absolute_difference_in_changes_between_members_as_percent_of_their_mean_size": 33.3}}}]}